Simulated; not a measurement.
{"formula": "LuCo3B2", "space_group": "P6/mmm", "property": "sound speeds, the Debye temperature, and rough estimates of the thermal conductivity", "method": {"name": "Christoffel's equation for sound, starting from the crystal as relaxed in optB86b-vdW", "program": "VASP 6.6.1", "run_in": "optB86b-vdW", "by_quantity": ["Debye temperature, longitudinal speed of sound, transverse speed of sound: optB86b-vdW, from the elastic constants"], "in_general": "The elastic constants, from strained cells in the ground state's own method, give the speeds and the Debye temperature. Cahill's model gives the conductivity of a glass, and Slack's formula a rough one for the crystal, with no scattering calculated and the anharmonicity guessed from Poisson's ratio. In our test on 51 measured crystals, with r²SCAN's elastic constants, Slack's was typically off by a factor of 2.6, either way. The ground state's own program gives the stresses. Our own scripts fit the elastic constants to them, and apply the published formulas."}, "values": {"longitudinal_sound_speed_of_a_polycrystal_in_km/s": 6.39, "shear_sound_speed_of_a_polycrystal_in_km/s": 3.69, "Debye_mean_of_the_sound_speeds_in_km/s": 4.09, "highest_sound_speed_in_any_direction_in_km/s": 6.52, "lowest_sound_speed_in_any_direction_in_km/s": 3.3, "acoustic_impedance_of_a_polycrystal_in_MRayl": 63.1, "Debye_temperature_from_the_elastic_constants_in_K": 556, "least_lattice_thermal_conductivity_at_300_K_by_Cahill's_model_in_W/(m_K)": 1.31, "lattice_thermal_conductivity_at_300_K_by_Slack's_formula_in_W/(m_K)": null}, "structure": {"cell": {"a": 4.909, "c": 3.012}, "sites": [["Lu", "1a", 0, 0, 0], ["Co", "3g", 0.5, 0, 0.5], ["B", "2c", "1/3", "2/3", 0]], "relaxed_in": "optB86b-vdW", "starting_structure": "a measured one from the Crystallography Open Database"}, "notes_on_the_results": {"notes": ["Sound, from the elastic constants by VASP's optB86b-vdW: in a polycrystal 6.39 km/s lengthwise and 3.69 in shear, from a bulk modulus of 224 GPa, a shear modulus of 134 GPa and a density of 9.86 g/cm³. Its acoustic impedance is 63.1 MRayl.", "The three waves' speeds in km/s are 6.45, 3.92 and 3.79 along a; 5.91, 3.79 and 3.79 along c. Over all directions they range from 3.30 to 6.52.", "Debye temperature: 556 K, from a mean speed of 4.09 km/s, which is over the single crystal's directions and weights the slowest waves most.", "Cahill's model gives 1.31 W/(m K) at 300 K for the conductivity that its lattice would have as a glass, which is roughly the least that it could have.", "In optB86b-vdW it is a metal, whose electrons carry and scatter heat, so Slack's estimate is left out."]}, "run_times": {"this_calculation": ["The learned potential PET-OMat, finite-difference Hessian to precondition DFT's relaxation, 4 runs (6 atoms): 1 to 9 s each on 4 vCPUs (Intel Xeon), summing to 21 s.", "VASP, optB86b-vdW relaxation in a fixed cell for the elastic constants, 4 runs (6 atoms, 4,312 k-points): from 1.8 min (1 step) to 26 min (2 steps) on 16 vCPUs (AMD EPYC), summing to 53 min.", "Together these used 14 vCPU-hours."]}}